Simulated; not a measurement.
{"material": "amorphous SiO₂/largely crystalline HfO₂ with an oxide layer of 75% Ge and 25% Pa", "family": "dipole layers between amorphous silica and largely crystalline hafnia", "design": {"dopant": "Pa", "codopant": "Ge", "share": 75}, "added_cations_1e14_per_cm2": {"Ge": 5.44, "Pa": 1.81}, "method": "Learned potentials made this structure. NEP89 quenched the two films, and PET-MAD relaxed them, and then, with every mass set to 25 u, melted the middle of the stack at 5000 K, held it at 3200 K for 4.5 ps, cooled it to 1400 K in 9 ps and then to 100 K, and relaxed it. r²SCAN at 500 eV (PAW, Γ point, dipole correction) then relaxed it for up to 12 steps, towards 0.12 eV/Å. Atoms tagged 0 stayed where the potentials put them, and those tagged 2 moved as one body. The undoped stacks' and crystalline oxides' values were calculated beforehand in the DFT code, with the same PAW files. A threshold shift is the vacuum step of a blank, which is the same stack with a layer of HfO₂, less this stack's.", "check_against_measurements": "This method missed its check: for six elements, differences between mean shifts were 0.32 V off, where 0.25 was allowed and predicting no change gives 0.44. That supports a large change's direction, and not its size. The other quantities are unchecked. No measured shift was compared for Ge. No measured shift was compared for Pa.", "limits": "There is no silicon channel, gate metal or fixed charge, and the layer was put at the interface by hand. The potentials have no explicit long-range electrostatics. PET-MAD's energies favour large dipoles more than r²SCAN's do, so it probably exaggerates differences between layers. The slab's free faces can set its gap. The melt's height is fixed by an assumed volume for each oxide, which the added thickness mostly repeats.", "note": "This is one small glass. Its step scatters from glass to glass by 0.6 to 1.2 V, depending on the layer, so only the mean of many is a prediction. A state's shares are as the DFT code divides it among the atoms, and another division would give other shares.", "zero_of_the_shifts": "The blank only adds HfO₂ to HfO₂, which should shift nothing, yet its vacuum step lies 0.26 ± 0.05 V from that of the stack with no layer, for an unknown cause. So the zero of these shifts is unsure by about that much, and those from the blank were mostly more negative than the measured ones. This layer's mean shift is negative from the blank and positive from the stack with no layer, so the calculation doesn't show which way it moves a threshold.", "threshold_shift_of_all_cells_V": {"mean": -0.126, "standard_error": 0.066, "cells": 125, "mean_from_the_stack_with_no_layer": 0.135}, "r2SCAN": {"vacuum_step_hafnia_less_silica_eV": -1.54, "slab_gap_eV": 2.067, "highest_filled_state_shares": {"O": 0.96, "Si": 0.0, "Hf": 0.04, "Ge": 0.0, "Pa": 0.0}, "lowest_empty_state_shares": {"O": 0.08, "Si": 0.0, "Hf": 0.01, "Ge": 0.0, "Pa": 0.91}, "threshold_shift_V": 0.45, "largest_force_left_eV_per_angstrom": 0.088, "dopants": {"Ge": {"effective_coordination_number": 3.98, "oxygen_bond_angstrom": 1.755, "share_of_its_oxygens_on_Si": 0.36, "share_of_its_oxygens_on_Hf": 0.55}, "Pa": {"effective_coordination_number": 4.54, "oxygen_bond_angstrom": 2.129, "share_of_its_oxygens_on_Si": 0.09, "share_of_its_oxygens_on_Hf": 0.91}}, "Si_O_Si_bridges": 43, "oxygens_on_one_Si": 10, "O_O_bonds": 0}, "structure_from_the_learned_potentials": {"cell_angstrom": [10.5, 10.5, 30.0], "elements": "O O O Si O O Si Si O O O O O O Si O O Si Si O O O Si O O Si Si Si Si O O O Si Si O O O O O O O O O Si O Si O O O O O O Si Si Si O Si O Si O Si O O Si O Si Si O O O O O O O Hf Hf O O O Hf O O O Hf O Hf Hf O O O O Hf O Hf O O Hf O Hf O Hf O O Hf O Hf O O O O O O Hf O O O O Hf Hf Hf O O O O O Hf O Hf O O O Hf Hf Hf O O Hf O Hf O O O O O O O O O O Ge Ge Ge O Pa O Ge O Ge O O Ge O O O O O Pa O O", "tags": "0101010001001100011110011111000000101000011100110011001110000000111100112121111221111222211111112111122221221222211122112221111212112112212211211111111111111111111111111", "positions_angstrom": [[1.491, 1.993, 9.092], [2.05, 4.279, 10.46], [9.067, 2.102, 5.586], [6.173, 9.577, 11.062], [9.126, 8.83, 7.744], [0.672, 6.17, 11.838], [10.117, 4.784, 8.468], [3.852, 3.66, 6.755], [1.049, 8.034, 7.81], [5.53, 8.407, 10.175], [8.272, 7.332, 5.743], [5.706, 0.946, 8.313], [7.304, 2.304, 9.848], [0.305, 10.163, 9.169], [5.2, 6.271, 7.37], [8.322, 10.027, 5.548], [3.523, 3.583, 8.315], [1.058, 0.742, 10.063], [0.674, 4.701, 11.194], [0.278, 3.645, 12.333], [6.881, 6.788, 13.36], [2.605, 4.09, 5.843], [10.39, 8.672, 8.746], [2.307, 0.033, 10.833], [8.478, 2.226, 12.427], [7.757, 8.144, 13.307], [7.081, 5.196, 13.29], [10.091, 2.185, 12.436], [1.323, 4.971, 6.217], [8.034, 4.657, 5.94], [4.728, 7.453, 6.364], [4.507, 6.543, 8.817], [7.152, 0.854, 9.064], [3.943, 8.838, 6.66], [3.059, 8.031, 10.72], [4.949, 4.838, 6.665], [10.016, 4.676, 10.05], [9.481, 3.463, 7.764], [6.614, 1.457, 5.867], [8.233, 0.871, 7.845], [0.058, 4.29, 5.478], [7.352, 10.176, 10.114], [3.43, 1.552, 13.04], [4.128, 7.977, 9.491], [1.112, 4.947, 7.845], [1.286, 8.006, 6.198], [0.061, 1.279, 11.203], [3.745, 2.344, 10.533], [4.82, 10.1, 6.233], [6.773, 6.34, 7.631], [10.444, 1.609, 13.895], [10.085, 7.779, 10.05], [9.26, 3.594, 6.147], [5.319, 1.043, 6.723], [2.68, 3.066, 9.571], [3.218, 9.351, 13.149], [4.444, 1.618, 11.773], [9.29, 6.03, 7.828], [9.034, 8.709, 6.119], [0.013, 8.662, 5.47], [8.076, 6.075, 6.747], [2.578, 8.879, 5.809], [1.52, 6.485, 5.72], [8.101, 0.973, 6.222], [5.75, 4.583, 13.988], [2.441, 9.172, 11.725], [10.427, 7.594, 11.628], [0.941, 8.738, 12.113], [3.565, 8.89, 8.239], [4.25, 2.17, 6.327], [5.005, 0.158, 11.325], [6.871, 9.178, 12.44], [6.9, 5.264, 23.824], [7.438, 8.579, 19.179], [4.188, 5.501, 23.924], [2.448, 8.539, 19.889], [9.836, 8.279, 18.074], [1.723, 2.254, 18.153], [9.346, 6.474, 16.252], [4.304, 1.598, 23.963], [8.212, 0.149, 23.966], [8.416, 4.77, 14.138], [5.304, 8.924, 17.108], [5.716, 9.846, 18.954], [8.286, 5.452, 18.778], [6.969, 7.191, 23.137], [1.406, 3.457, 22.354], [5.266, 7.214, 24.357], [10.486, 3.381, 23.943], [2.507, 1.035, 20.431], [8.026, 8.75, 14.782], [0.696, 7.074, 17.089], [7.029, 4.52, 16.506], [9.335, 8.735, 20.079], [8.289, 1.353, 21.677], [10.435, 7.065, 20.396], [9.562, 8.971, 23.759], [2.574, 6.707, 20.904], [3.772, 5.119, 20.308], [2.198, 3.877, 20.58], [7.964, 1.786, 19.728], [8.028, 7.949, 24.53], [8.315, 6.074, 21.993], [9.178, 5.0, 23.517], [5.695, 1.847, 22.53], [9.394, 1.807, 15.517], [2.718, 2.007, 22.882], [4.898, 5.288, 22.109], [0.718, 9.726, 20.528], [2.334, 4.913, 23.361], [2.982, 10.39, 24.123], [8.487, 8.904, 22.048], [6.39, 3.769, 22.375], [4.408, 8.393, 19.458], [3.175, 9.269, 21.746], [5.462, 5.677, 19.101], [10.261, 6.66, 24.003], [4.177, 8.827, 23.593], [4.692, 7.14, 17.653], [5.825, 1.361, 16.419], [4.635, 3.548, 24.438], [5.496, 10.408, 24.083], [8.023, 3.188, 23.422], [4.787, 3.338, 20.523], [1.776, 10.038, 18.291], [0.595, 1.126, 19.546], [0.047, 4.94, 21.898], [9.389, 1.692, 23.3], [9.112, 7.746, 12.524], [0.21, 0.243, 23.911], [7.408, 3.817, 20.618], [9.856, 5.115, 19.91], [6.832, 0.008, 22.458], [3.588, 2.269, 19.353], [10.283, 0.507, 16.685], [2.881, 7.241, 23.819], [1.691, 0.111, 22.39], [4.311, 5.767, 16.217], [1.298, 6.718, 22.612], [5.802, 8.662, 22.19], [0.371, 1.695, 21.716], [6.764, 2.848, 18.378], [0.84, 8.687, 22.726], [3.398, 4.22, 18.409], [1.509, 5.574, 15.88], [4.639, 3.028, 16.111], [9.781, 2.868, 19.552], [2.32, 0.615, 15.49], [5.736, 2.442, 12.249], [1.337, 10.137, 16.588], [6.831, 4.511, 18.981], [8.635, 4.949, 15.869], [4.634, 0.994, 18.233], [1.85, 3.999, 16.976], [2.544, 7.278, 18.117], [3.487, 0.244, 14.21], [9.256, 0.251, 19.373], [5.419, 4.533, 15.689], [7.118, 0.18, 17.588], [6.679, 6.929, 16.976], [7.204, 2.906, 11.471], [0.608, 5.225, 18.332], [1.14, 8.571, 15.883], [6.432, 0.481, 20.404], [7.253, 4.64, 11.767], [7.484, 1.788, 15.43], [7.846, 8.51, 16.932], [5.013, 0.258, 15.019], [9.825, 3.636, 16.241]]}, "structure_after_r2SCAN": {"cell_angstrom": [10.5, 10.5, 30.0], "elements": "O O O Si O O Si Si O O O O O O Si O O Si Si O O O Si O O Si Si Si Si O O O Si Si O O O O O O O O O Si O Si O O O O O O Si Si Si O Si O Si O Si O O Si O Si Si O O O O O O O Hf Hf O O O Hf O O O Hf O Hf Hf O O O O Hf O Hf O O Hf O Hf O Hf O O Hf O Hf O O O O O O Hf O O O O Hf Hf Hf O O O O O Hf O Hf O O O Hf Hf Hf O O Hf O Hf O O O O O O O O O O Ge Ge Ge O Pa O Ge O Ge O O Ge O O O O O Pa O O", "tags": "0101010001001100011110011111000000101000011100110011001110000000111100112121111221111222211111112111122221221222211122112221111212112112212211211111111111111111111111111", "positions_angstrom": [[1.491, 1.993, 9.092], [2.05, 4.284, 10.451], [9.067, 2.102, 5.586], [6.136, 9.566, 11.067], [9.126, 8.83, 7.744], [0.621, 6.117, 11.857], [10.117, 4.784, 8.468], [3.852, 3.66, 6.755], [1.049, 8.034, 7.81], [5.496, 8.364, 10.222], [8.272, 7.332, 5.743], [5.706, 0.946, 8.313], [7.319, 2.3, 9.822], [0.329, 10.16, 9.103], [5.2, 6.271, 7.37], [8.322, 10.027, 5.548], [3.523, 3.583, 8.315], [1.008, 0.748, 10.029], [0.667, 4.652, 11.2], [0.329, 3.544, 12.323], [6.706, 6.757, 13.165], [2.605, 4.09, 5.843], [10.39, 8.672, 8.746], [2.197, 0.052, 10.9], [8.452, 2.297, 12.442], [7.666, 8.053, 13.236], [6.926, 5.17, 13.12], [10.05, 2.122, 12.347], [1.323, 4.971, 6.217], [8.034, 4.657, 5.94], [4.728, 7.453, 6.364], [4.507, 6.543, 8.817], [7.152, 0.854, 9.064], [3.943, 8.838, 6.66], [2.973, 8.03, 10.655], [4.949, 4.838, 6.665], [10.013, 4.641, 10.051], [9.481, 3.463, 7.764], [6.614, 1.457, 5.867], [8.233, 0.871, 7.845], [0.058, 4.29, 5.478], [7.31, 10.172, 10.116], [3.459, 1.462, 13.108], [4.106, 7.968, 9.487], [1.112, 4.947, 7.845], [1.286, 8.006, 6.198], [-0.128, 1.293, 11.02], [3.708, 2.336, 10.582], [4.82, 10.1, 6.233], [6.773, 6.34, 7.631], [10.43, 1.31, 13.684], [10.089, 7.767, 10.04], [9.26, 3.594, 6.147], [5.319, 1.043, 6.723], [2.68, 3.061, 9.575], [3.206, 9.238, 13.08], [4.415, 1.566, 11.794], [9.29, 6.03, 7.828], [9.034, 8.709, 6.119], [0.013, 8.662, 5.47], [8.076, 6.075, 6.747], [2.578, 8.879, 5.809], [1.52, 6.485, 5.72], [8.101, 0.973, 6.222], [5.606, 4.524, 13.81], [2.365, 9.134, 11.696], [10.381, 7.541, 11.621], [0.877, 8.69, 12.129], [3.565, 8.89, 8.239], [4.25, 2.17, 6.327], [4.93, 0.109, 11.292], [6.855, 9.211, 12.455], [6.755, 4.635, 23.663], [7.388, 8.063, 19.012], [4.043, 4.872, 23.763], [2.356, 7.934, 19.759], [9.806, 7.731, 17.958], [1.604, 1.784, 17.969], [9.28, 6.046, 16.14], [4.159, 0.97, 23.802], [8.067, -0.479, 23.805], [8.282, 4.754, 13.924], [5.459, 8.402, 16.95], [5.581, 9.394, 18.766], [8.257, 4.817, 18.665], [6.824, 6.563, 22.976], [1.261, 2.828, 22.194], [5.121, 6.585, 24.196], [10.341, 2.753, 23.782], [2.375, 0.46, 20.27], [7.965, 8.484, 14.772], [0.692, 6.588, 16.894], [6.981, 3.972, 16.218], [9.287, 8.116, 19.971], [8.171, 0.703, 21.495], [10.403, 6.434, 20.252], [9.417, 8.343, 23.598], [2.51, 6.136, 20.773], [3.642, 4.532, 20.151], [2.004, 3.338, 20.393], [7.825, 1.121, 19.515], [7.883, 7.321, 24.369], [8.17, 5.446, 21.832], [9.033, 4.372, 23.357], [5.55, 1.219, 22.369], [9.335, 1.337, 15.293], [2.573, 1.379, 22.721], [4.753, 4.66, 21.948], [0.65, 9.104, 20.351], [2.189, 4.285, 23.2], [2.838, 9.762, 23.962], [8.342, 8.276, 21.888], [6.245, 3.141, 22.215], [4.321, 7.897, 19.244], [3.056, 8.671, 21.586], [5.392, 5.118, 19.001], [10.116, 6.032, 23.842], [4.032, 8.199, 23.432], [4.739, 6.632, 17.54], [5.864, 1.091, 16.388], [4.49, 2.92, 24.277], [5.351, 9.78, 23.923], [7.878, 2.56, 23.261], [4.597, 2.737, 20.384], [1.67, 9.577, 18.112], [0.485, 0.552, 19.363], [-0.104, 4.3, 21.722], [9.244, 1.064, 23.139], [9.028, 7.666, 12.461], [0.065, -0.385, 23.75], [7.23, 3.137, 20.458], [9.896, 4.451, 19.681], [6.687, -0.62, 22.297], [3.415, 1.707, 19.19], [10.168, 0.035, 16.509], [2.736, 6.613, 23.658], [1.546, -0.517, 22.229], [4.219, 5.327, 16.124], [1.153, 6.09, 22.451], [5.658, 8.034, 22.029], [0.236, 1.078, 21.55], [6.64, 2.348, 18.162], [0.695, 8.059, 22.565], [3.325, 3.666, 18.237], [1.48, 5.078, 15.694], [4.587, 2.656, 15.879], [9.65, 2.264, 19.356], [2.181, 0.329, 15.393], [5.754, 2.327, 12.244], [1.25, 9.719, 16.42], [6.76, 3.956, 18.9], [8.556, 4.55, 15.641], [4.511, 0.492, 18.051], [1.866, 3.481, 16.743], [2.459, 6.737, 17.99], [3.463, 0.073, 14.192], [9.19, -0.371, 19.268], [5.358, 4.174, 15.483], [7.088, -0.146, 17.634], [6.672, 6.339, 16.909], [7.169, 2.883, 11.434], [0.594, 4.659, 18.081], [1.108, 8.138, 15.732], [6.265, -0.085, 20.278], [7.096, 4.621, 11.597], [7.443, 1.284, 15.222], [7.826, 7.98, 16.874], [4.92, -0.059, 15.086], [9.71, 3.201, 15.922]]}, "run_times": ["melt and quench of 2 cells with the learned potential PET-MAD, 64 runs (169 atoms): 3,075 to 6,263 s each on 4 vCPUs (AMD EPYC, Intel Xeon).", "r²SCAN relaxation, 128 runs (169 atoms): 196 to 2,552 s each on 16 vCPUs (AMD EPYC, Intel Xeon).", "HSE06 single point, 4 runs (169 atoms): 433 to 587 s each on 16 vCPUs (AMD EPYC)."]}